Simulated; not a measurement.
{"formula": "TaNiB2", "space_group": "Pnma", "property": "dilute substitutional solute", "of": {"solute": "Au"}, "method": {"name": "r²SCAN supercell, relaxed in a fixed cell and corrected for its strain", "program": "dft", "known_error": "In pure non-magnetic metals, plain r²SCAN missed 22 measured heats of solution by 0.13 eV on average and up to 0.5, 32 changes of volume by 0.6 Å³ and up to 3.8, with transition metals' the worst, and 18 bindings with a vacancy by 0.07 eV and up to 0.2, and all three heats at saturation were 0.3 to 0.7 eV too high; no compound was checked."}, "notes": ["One atom of Au took the place of one of Ni or Ta or B in a supercell of 96 atoms that repeats every 10.1 Å, and the atoms were relaxed in the fixed cell. Each of four unlike sites was calculated.", "An element's sites are numbered in the order in which the structure lists them.", "The values leave out spin–orbit coupling."], "values": {"replaces": "Ni", "heat_of_solution_from_its_element_eV": 2.56, "chemical_potential_of_the_replaced_atom_for_that_heat_from_its_element_eV": -0.46, "heat_of_solution_at_saturation_eV": 2.56, "change_of_volume_Å3_per_solute_atom": 8.1}, "structure": {"cell": {"a": 5.992, "b": 3.108, "c": 8.132}, "sites": [["Ta", "4c", 0.133, 0.25, 0.1327], ["Ni", "4c", 0.0005, 0.25, 0.6159], ["B", "4c", 0.1715, 0.25, 0.8318], ["B", "4c", 0.241, 0.25, 0.4243]], "relaxed_in": "r²SCAN", "starting_structure": "a measured one from the Crystallography Open Database"}, "ground_state": {"method": "r²SCAN", "program": "dft", "energy_above_hull_meV_per_atom": 0, "magnetic_order": "none"}, "notes_on_the_results": {"notes": ["Its heat of solution on Ni is 2.56 eV, counted from fcc Au (space group Fm-3m). That is for the growth of the host that favours the solute most, with a chemical potential, counted from the element at 0 K, of −0.46 eV for Ni, in equilibrium with solid Ta₅B₁₂ from our own calculations and solid Ta₃B₄ from the Materials Project. The heat would be 3.22 eV on Ta, 5.04 eV on B2 and 5.46 eV on B1, in the growth that favours each. So those differences needn't be site preferences. The Au prefers the site of Ni to that of Ta by 1.31 eV where the host is grown poorest in Ni, the site of Ni to that of Ta by 0.55 eV where it is poorest in Ta, and the site of Ni to that of Ta by 1.32 eV where it is poorest in B. None of the compounds of Au that were calculated would form first in that growth, so the heat at saturation is the same. The higher the heat at saturation, the less dissolves.", "With the Au on Ni, relaxing moves the nearest atoms: 5 B by 0.11 Å outwards on average. The Au ends 0.07 Å off the site, and as nearest neighbours has 5 B at 2.14 to 2.29 Å and 2 Ni at 2.52 Å. By the cell's stress and the host's bulk modulus, each atom of Au would swell the crystal by 8.1 Å³, or 86% of a mean atom's volume. For the fixed cell's strain, 0.04 eV has been taken off its energy there. For a large misfit, larger cells changed the heats by up to 0.2 eV in our three tests, and may change them by more. This state has no moments, and no run started with one on the solute.", "On Ta the Au would change the volume by +2.5 Å³, and has 9 B at 2.41 to 2.65 Å and 4 Ni at 2.67 to 2.71 Å. On B2 it would change the volume by +17.5 Å³, and has 2 B at 2.06 Å and 3 Ni at 2.35 to 2.40 Å. On B1 it would change the volume by +17.7 Å³, and has 2 B at 2.06 Å and 2 Ni at 2.31 to 2.34 Å.", "No site between the atoms was calculated. Each cell was relaxed again after the Au had been pushed 0.3 Å off its place, so that no symmetry could hold it. That gained no more than 0.02 eV. A lower form may still have been missed. Zero-point motion and the entropy of vibrations are left out."]}, "run_times": {"this_property": ["Choice of a supercell: 3 s on 16 vCPUs (AMD EPYC).", "r²SCAN single point, 11 runs: from 15 s (16 atoms, 1,152 k-points) to 5.2 min (96 atoms, 192 k-points) on 16 vCPUs (AMD EPYC), summing to 28 min.", "r²SCAN relaxation in a fixed cell, 12 runs (96 atoms, 3×3×3 k-mesh): from 75 s (4 steps) to 2.5 min (6 steps) on 16 vCPUs (AMD EPYC), summing to 21 min.", "Together these used 13 vCPU-hours.", "Its runs, timed or not, include those on the perfect crystal, but not any shared ones behind its elements' energies and its competing phases."]}}